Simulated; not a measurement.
{"formula": "Rb3NaTh2S6", "space_group": "C2/m", "property": "Bader charges", "method": {"name": "r²SCAN+rVV10, with Bader's analysis of the density", "program": "our DFT code", "known_error": "In our tests on over 100 crystals, our DFT code's and VASP's mean charges of an element differed by 0.01 e in the median, and by about 0.3 e at most, in perchlorates, where our DFT code's match a calculation with all the electrons."}, "notes": ["A Bader charge is not an oxidation state: in a salt it's usually smaller, and in an alloy it also counts how the atoms share the space.", "Our own script averages the atoms' charges, and gives any maximum of the density on a bond between two like atoms of a non-metal or metalloid to those atoms.", "The values leave out spin–orbit coupling.", "The remaining notes are on the crystal's structure and ground state.", "The gap in r²SCAN+rVV10 is typically 20 to 30% too narrow, by our tests."], "values": {"mean_charges_e": {"Rb": 0.8, "Na": 0.87, "Th": 2.38, "S": -1.34}, "mean_basin_volumes_Å3": {"Rb": 28.1, "Na": 10.0, "Th": 21.1, "S": 35.6}}, "structure": {"cell": {"a": 7.295, "b": 12.628, "c": 7.965, "beta": 107.55}, "sites": [["Rb", "2a", 0, 0, 0], ["Rb", "4g", 0, 0.3436, 0], ["Na", "2d", 0, 0.5, 0.5], ["Th", "4h", 0, 0.1675, 0.5], ["S", "4i", 0.2119, 0, 0.696], ["S", "8j", 0.2452, 0.3218, 0.7018]], "relaxed_in": "r²SCAN+rVV10", "starting_structure": "a calculated one from the Alexandria database"}, "ground_state": {"method": "r²SCAN+rVV10", "program": "our DFT code", "energy_above_hull_meV_per_atom": 0, "magnetic_order": "none"}, "run_times": {"this_property": ["Our DFT code, r²SCAN+rVV10 single point with Bader charges (12 atoms, 5×5×5 k-mesh): 11 s on 16 vCPUs (AMD EPYC)."]}}